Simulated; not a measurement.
{"material": "amorphous Al₆₈Y₂₇Sr₅ oxide", "family": "amorphous high-κ oxides", "design": {"base": "Al", "second": "Sr", "second_percent": 5, "third": "Y", "third_percent": 27, "fourth": null, "fourth_percent": 0, "nitrogen": 0}, "nominal_atomic_percent": {"Al": 27.47, "O": 59.6, "Sr": 2.02, "Y": 10.91}, "method": "The learned potential PET-MAD-S 1.6 cooled 6 melts of about 99 atoms (starting temperature 3500 to 3800 K) at 77 to 85 K/ps, with its pressure corrected to DFT's, to 45% of their starting temperature, and then to 300 K in a few ps. r²SCAN+rVV10 then relaxed each glass's atoms and volume at 0 K. Springs kept the hot anions from pairing. So fast a quench leaves more disorder than a real glass has, and the composition may really crystallise or unmix. VASP then calculated the cells in r²SCAN+rVV10 at one k-point, without spin. A cell counts as relaxed if no force is over 0.15 eV/Å. A learned potential proposes how the ions follow a strain or a field, and directions in which it slides are pinned. That can leave one cell's modulus a fifth too high. The moduli are Voigt's averages, an upper bound. Neighbours are counted within 1.32 times the cation's usual distance to its three nearest anions, and their means are over the cations. The mean bond length averages each kind of bond's median. The formation energy is from the elements' crystals and molecules, whose runs had their own cutoff and k-meshes, with no correction. The electrons' responses are plain r²SCAN's. The spectrum is of independent electrons on a finer mesh, with the empty bands raised by HSE06's shift. Tauc's line is fitted where α is 30,000 to 200,000 per cm, and no gap is given where it ends well below the cells' lowest transitions. The index is at 633 nm, from ε∞ in a finite field, with that spectrum's dispersion.", "check_against_measurements": {"summary": "Against measurements on dense films and bulk glasses of oxides and oxynitrides, this method's mean error, and its root-mean-square error in a change, were: density 1% low and 5% (45 cases); Young's modulus 18% low and 21% (29 cases); index 1% high and 3% (34 cases); dielectric constant κ 3% low and 37% (76 cases); Tauc gap 13% low and 23% (31 cases, and 1 with no value). Over amorphous materials of all sorts, they were 1% high and 2% for 50 bond lengths, and 1% high and 13% for 53 coordination numbers. No formation energy or thermal conductivity was compared.", "properties": {"density": {"bar": "met", "least_change_taken_as_resolved": "12%"}, "Young's modulus": {"bar": "missed, with an error in a change of 21% (23% among films), against a bar of 11% and 64% for predicting no change", "least_change_taken_as_resolved": "26%"}, "refractive index": {"bar": "missed, with an error in a change of 4.1% among films, against a bar of 3.5% and 19% for predicting no change", "least_change_taken_as_resolved": "7%"}, "dielectric constant κ": {"bar": "missed, with an error in a change of 37% (45% among films), against a bar of 15% and 90% for predicting no change", "least_change_taken_as_resolved": "57%"}, "Tauc gap": {"bar": "missed, with an error in a change of 23%, against a bar of 9% and 39% for predicting no change", "least_change_taken_as_resolved": "26%"}, "mean bond length": {"bar": "missed, with an error in a change of 2.7% among films, against a bar of 2% and 22% for predicting no change", "least_change_taken_as_resolved": "4%"}, "mean coordination number": {"bar": "missed, with an error in a change of 13% (15% among films), against a bar of 10% and 69% for predicting no change", "least_change_taken_as_resolved": "17%"}}}, "density_g_per_cm3": {"mean": 3.871, "standard_error": 0.037, "cells": 6}, "youngs_modulus_gpa": {"mean": 125.832, "standard_error": 6.192, "cells": 6}, "refractive_index": {"mean": 1.766, "standard_error": 0.007, "cells": 4}, "static_dielectric_constant": {"mean": 11.546, "standard_error": 0.402, "cells": 4}, "tauc_gap_ev": {"mean": 5.751, "standard_error": 0.029, "cells": 4}, "mean_coordination": {"mean": 5.138, "standard_error": 0.041, "cells": 6}, "mean_bond_length_angstrom": {"mean": 2.028, "standard_error": 0.002, "cells": 6}, "formation_energy_ev_per_atom": {"mean": -3.413, "standard_error": 0.004, "cells": 6}, "reuss_lower_bound_on_youngs_modulus_gpa": 116.984, "neighbours": {"Al": {"O": {"number": 4.417, "median_distance_angstrom": 1.789}}, "O": {"Al": {"number": 2.034, "median_distance_angstrom": 1.789}, "Sr": {"number": 0.226, "median_distance_angstrom": 2.571}, "Y": {"number": 1.223, "median_distance_angstrom": 2.325}}, "Sr": {"O": {"number": 6.667, "median_distance_angstrom": 2.571}}, "Y": {"O": {"number": 6.662, "median_distance_angstrom": 2.325}}}, "spectrum": {"note": "Near and below the gap it includes the defect states that so fast a quench leaves.", "photon_energy_ev": [4.8, 5.3, 5.8, 6.3, 6.8, 7.3, 7.8, 8.3, 8.8], "epsilon_2": [0.0, 0.009, 0.061, 0.168, 0.405, 0.827, 1.46, 2.145, 2.628]}, "notes_on_the_results": {"remarks": ["HSE06's highest filled and lowest empty levels at Γ, which may be a defect's, lie 5.17, 5.43, 5.11, 5.30 eV apart in the cells. It puts the six levels on each side of the gap 1.14 eV further apart, on average, than r²SCAN does.", "Tauc's line is fitted to the cells' mean r²SCAN spectrum of independent electrons, raised by that much, where α is 30,000 to 200,000 cm⁻¹. α first reaches 10,000 cm⁻¹ at 5.95 eV and 100,000 cm⁻¹ at 7.10 eV.", "The cells' own indices are 1.754, 1.785, 1.759, 1.766, and those cells' mean density is 3.843 g/cm³."]}, "run_times": ["melt and quench on the learned potential PET-MAD-S 1.6 (with VASP's single points, to correct its pressure), 6 runs (99 atoms): 3,984 to 11,022 s each on 4 vCPUs (AMD EPYC, Intel Xeon).", "r²SCAN+rVV10 relaxation in VASP, 6 runs (99 atoms): 216 to 707 s each on 16 vCPUs (AMD EPYC, Intel Xeon).", "r²SCAN response to a field in VASP, 4 runs (99 atoms): 1,323 to 1,941 s each on 16 vCPUs (AMD EPYC).", "r²SCAN+rVV10 force constants in VASP, 4 runs (99 atoms): 408 to 639 s each on 16 vCPUs (AMD EPYC, Intel Xeon).", "r²SCAN+rVV10 elastic constants in VASP, 6 runs (99 atoms): 701 to 1,044 s each on 16 vCPUs (AMD EPYC, Intel Xeon).", "HSE06 levels in VASP, 4 runs (99 atoms): 157 to 180 s each on 16 vCPUs (AMD EPYC, Intel Xeon).", "r²SCAN optical spectrum in VASP, 4 runs (99 atoms): 482 to 807 s each on 16 vCPUs (AMD EPYC)."]}